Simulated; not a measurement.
{"material": "amorphous Si₅₉Ca₄₁ oxynitride with 37% N", "family": "silicate glasses and oxynitrides", "design": {"base": "Si", "second": "Ca", "second_percent": 41, "third": null, "third_percent": 0, "fourth": null, "fourth_percent": 0, "nitrogen": 37}, "nominal_atomic_percent": {"Ca": 17.51, "N": 21.2, "O": 36.1, "Si": 25.19}, "method": "One cell of this glass, which learned potentials quenched from the melt and DFT then relaxed. One cell's values scatter about the glass's. Springs kept the hot anions from pairing. So fast a quench leaves more disorder than a real glass has, and the composition may really crystallise or unmix. VASP then calculated the cells in r²SCAN+rVV10 at one k-point, without spin. A cell counts as relaxed if no force is over 0.15 eV/Å. A learned potential proposes how the ions follow a strain or a field, and directions in which it slides are pinned. That can leave one cell's modulus a fifth too high. The moduli are Voigt's averages, an upper bound. Neighbours are counted within 1.32 times the cation's usual distance to its three nearest anions, and their means are over the cations. The mean bond length averages each kind of bond's median. The formation energy is from the elements' crystals and molecules, whose runs had their own cutoff and k-meshes, with no correction. The electrons' responses are plain r²SCAN's. The spectrum is of independent electrons on a finer mesh, with the empty bands raised by HSE06's shift. Tauc's line is fitted where α is 30,000 to 200,000 per cm, and no gap is given where it ends well below the cells' lowest transitions. The index is at 633 nm, from ε∞ in a finite field, with that spectrum's dispersion.", "check_against_measurements": {"summary": "Against measurements on dense films and bulk glasses of oxides and oxynitrides, this method's mean error, and its root-mean-square error in a change, were: density 1% low and 5% (45 cases); Young's modulus 18% low and 21% (29 cases); index 1% high and 3% (34 cases); dielectric constant κ 3% low and 37% (76 cases); Tauc gap 13% low and 23% (31 cases, and 1 with no value). Over amorphous materials of all sorts, they were 1% high and 2% for 50 bond lengths, and 1% high and 13% for 53 coordination numbers. No formation energy or thermal conductivity was compared.", "properties": {"density": {"bar": "met", "least_change_taken_as_resolved": "12%"}, "Young's modulus": {"bar": "missed, with an error in a change of 21% (23% among films), against a bar of 11% and 64% for predicting no change", "least_change_taken_as_resolved": "26%"}, "refractive index": {"bar": "missed, with an error in a change of 4.1% among films, against a bar of 3.5% and 19% for predicting no change", "least_change_taken_as_resolved": "7%"}, "dielectric constant κ": {"bar": "missed, with an error in a change of 37% (45% among films), against a bar of 15% and 90% for predicting no change", "least_change_taken_as_resolved": "45%"}, "Tauc gap": {"bar": "missed, with an error in a change of 23%, against a bar of 9% and 39% for predicting no change", "least_change_taken_as_resolved": "26%"}, "mean bond length": {"bar": "missed, with an error in a change of 2.7% among films, against a bar of 2% and 22% for predicting no change", "least_change_taken_as_resolved": "4%"}, "mean coordination number": {"bar": "missed, with an error in a change of 13% (15% among films), against a bar of 10% and 69% for predicting no change", "least_change_taken_as_resolved": "17%"}}}, "atoms_in_the_cell": {"Ca": 18, "N": 22, "O": 37, "Si": 26}, "density_g_per_cm3": 2.924, "youngs_modulus_gpa": 105.523, "mean_coordination": 4.977, "mean_bond_length_angstrom": 2.083, "formation_energy_ev_per_atom": -2.472, "bulk_modulus_gpa": 82.9, "shear_modulus_gpa": 40.969, "failures": [], "structure_from_the_learned_potential": {"cubic_cell_side_angstrom": 11.029, "positions_angstrom": {"Ca": [[4.083, 0.822, 6.499], [6.283, 3.214, 1.429], [0.804, 0.828, 3.184], [3.893, 5.809, 8.787], [8.367, 2.082, 7.625], [1.245, 7.055, 7.447], [4.438, 9.345, 1.784], [6.791, 9.442, 5.026], [10.626, 8.496, 0.676], [9.437, 7.011, 5.479], [0.261, 1.318, 6.408], [8.016, 8.575, 8.969], [7.994, 0.281, 1.401], [0.853, 4.949, 10.543], [5.415, 6.566, 3.579], [5.66, 0.805, 10.024], [1.593, 7.577, 3.03], [3.283, 3.847, 3.207]], "N": [[4.866, 2.137, 4.465], [8.694, 4.411, 0.828], [5.853, 6.602, 5.907], [4.7, 9.184, 6.207], [1.108, 0.178, 9.541], [2.227, 2.673, 9.847], [10.499, 2.643, 10.505], [8.342, 6.644, 1.808], [3.274, 4.993, 10.842], [9.373, 0.445, 3.169], [1.305, 1.308, 1.073], [3.834, 2.649, 1.249], [9.767, 0.096, 7.888], [4.227, 7.513, 10.924], [2.26, 10.33, 5.226], [8.734, 8.625, 3.767], [8.116, 0.575, 5.699], [8.192, 5.876, 7.252], [3.201, 9.176, 9.454], [10.922, 5.03, 5.836], [5.986, 5.486, 0.645], [10.479, 10.237, 5.325]], "O": [[10.241, 9.045, 9.567], [1.129, 3.382, 3.859], [9.853, 4.875, 3.434], [0.822, 9.405, 7.468], [8.382, 9.01, 6.724], [1.672, 6.961, 9.71], [10.409, 2.95, 7.561], [1.92, 8.495, 0.913], [5.971, 4.78, 8.134], [3.281, 0.571, 2.709], [0.752, 7.882, 5.338], [6.032, 9.587, 10.055], [9.925, 2.546, 4.816], [4.889, 10.507, 4.155], [5.845, 0.726, 2.073], [0.141, 9.474, 2.782], [3.544, 0.116, 0.113], [6.735, 3.927, 5.838], [5.051, 3.081, 10.039], [11.003, 6.1, 1.378], [10.37, 5.446, 8.605], [8.177, 6.375, 10.014], [7.753, 1.985, 10.971], [3.687, 6.017, 2.223], [3.864, 0.574, 8.675], [8.348, 3.864, 9.282], [3.586, 8.343, 3.717], [8.432, 9.186, 1.043], [5.379, 7.689, 8.397], [3.343, 6.891, 6.97], [7.517, 2.457, 3.758], [6.348, 8.408, 2.613], [2.157, 1.995, 7.001], [1.522, 4.465, 7.989], [5.736, 4.348, 3.401], [3.889, 3.585, 7.849], [6.129, 1.98, 7.98]], "Si": [[7.949, 8.252, 2.299], [2.373, 3.037, 8.163], [2.556, 7.998, 10.562], [8.939, 3.11, 10.702], [0.924, 9.447, 5.771], [9.136, 10.445, 6.464], [10.795, 3.984, 4.496], [3.54, 3.369, 10.797], [2.819, 10.823, 9.599], [4.361, 5.957, 0.715], [10.955, 10.207, 8.688], [8.702, 1.455, 4.36], [4.779, 7.621, 6.764], [8.695, 5.389, 8.748], [7.598, 5.782, 0.495], [10.971, 4.408, 7.373], [5.381, 3.294, 8.44], [4.829, 8.588, 9.669], [0.835, 1.69, 10.533], [6.685, 5.379, 6.702], [4.825, 0.893, 3.335], [6.193, 3.213, 4.45], [2.943, 1.216, 1.224], [3.703, 9.483, 4.878], [9.873, 9.884, 3.686], [9.614, 5.458, 1.927]]}}, "structure_relaxed_by_dft": {"cubic_cell_side_angstrom": 11.012, "positions_angstrom": {"Ca": [[4.11, 0.827, 6.495], [6.277, 3.2, 1.432], [0.817, 0.8, 3.189], [3.897, 5.815, 8.786], [8.36, 2.085, 7.597], [1.248, 7.053, 7.457], [4.39, 9.332, 1.78], [6.776, 9.408, 5.034], [10.645, 8.475, 0.67], [9.427, 7.009, 5.479], [0.279, 1.303, 6.399], [8.017, 8.586, 8.995], [7.979, 0.256, 1.382], [0.853, 4.941, 10.52], [5.416, 6.57, 3.543], [5.668, 0.802, 9.998], [1.598, 7.545, 3.035], [3.286, 3.852, 3.243]], "N": [[4.86, 2.139, 4.456], [8.673, 4.395, 0.818], [5.851, 6.611, 5.878], [4.681, 9.186, 6.212], [1.109, 0.179, 9.521], [2.225, 2.667, 9.838], [10.485, 2.64, 10.476], [8.295, 6.61, 1.823], [3.255, 4.99, 10.824], [9.349, 0.429, 3.161], [1.292, 1.293, 1.074], [3.814, 2.651, 1.265], [9.742, 0.096, 7.887], [4.231, 7.494, 10.894], [2.244, 10.326, 5.205], [8.709, 8.6, 3.762], [8.093, 0.566, 5.689], [8.185, 5.864, 7.229], [3.203, 9.164, 9.433], [10.896, 5.025, 5.827], [5.959, 5.456, 0.636], [10.452, 10.213, 5.321]], "O": [[10.243, 9.023, 9.556], [1.126, 3.372, 3.859], [9.833, 4.859, 3.425], [0.821, 9.402, 7.455], [8.356, 8.993, 6.734], [1.656, 6.961, 9.716], [10.411, 2.934, 7.546], [1.95, 8.505, 0.929], [5.963, 4.796, 8.124], [3.277, 0.556, 2.703], [0.764, 7.863, 5.335], [6.04, 9.574, 10.036], [9.905, 2.533, 4.814], [4.885, 10.491, 4.153], [5.841, 0.732, 2.064], [0.139, 9.445, 2.783], [3.542, 0.126, 0.105], [6.72, 3.923, 5.834], [5.05, 3.077, 10.037], [10.971, 6.096, 1.37], [10.354, 5.442, 8.592], [8.156, 6.368, 9.996], [7.737, 1.969, 10.94], [3.671, 6.019, 2.222], [3.872, 0.58, 8.653], [8.33, 3.857, 9.26], [3.58, 8.328, 3.726], [8.453, 9.151, 1.028], [5.387, 7.675, 8.379], [3.345, 6.872, 6.962], [7.504, 2.46, 3.74], [6.33, 8.419, 2.567], [2.17, 1.999, 6.986], [1.523, 4.469, 7.985], [5.721, 4.357, 3.4], [3.89, 3.598, 7.849], [6.125, 1.985, 7.965]], "Si": [[7.937, 8.231, 2.286], [2.376, 3.038, 8.157], [2.564, 7.997, 10.549], [8.924, 3.098, 10.677], [0.917, 9.434, 5.757], [9.111, 10.428, 6.463], [10.769, 3.974, 4.494], [3.531, 3.369, 10.792], [2.82, 10.81, 9.573], [4.344, 5.945, 0.713], [10.941, 10.196, 8.677], [8.682, 1.445, 4.346], [4.777, 7.618, 6.75], [8.676, 5.385, 8.728], [7.567, 5.763, 0.491], [10.959, 4.401, 7.363], [5.385, 3.305, 8.437], [4.831, 8.576, 9.649], [0.832, 1.685, 10.516], [6.674, 5.384, 6.682], [4.82, 0.89, 3.33], [6.185, 3.215, 4.443], [2.932, 1.214, 1.225], [3.689, 9.48, 4.879], [9.848, 9.859, 3.684], [9.58, 5.444, 1.921]]}}, "run_times": ["melt and quench on the learned potential PET-MAD-S 1.6 (with VASP's single points, to correct its pressure), 6 runs (96 to 103 atoms): 3,739 to 9,101 s each on 4 vCPUs (AMD EPYC, Intel Xeon).", "r²SCAN+rVV10 relaxation in VASP, 6 runs (96 to 103 atoms): 338 to 842 s each on 16 vCPUs (AMD EPYC, Intel Xeon).", "r²SCAN response to a field in VASP, 4 runs (96 to 103 atoms): 751 to 1,898 s each on 16 vCPUs (AMD EPYC, Intel Xeon).", "r²SCAN+rVV10 force constants in VASP, 4 runs (96 to 103 atoms): 456 to 1,428 s each on 16 vCPUs (AMD EPYC, Intel Xeon).", "r²SCAN+rVV10 elastic constants in VASP, 6 runs (96 to 103 atoms): 591 to 1,304 s each on 16 vCPUs (AMD EPYC, Intel Xeon).", "HSE06 levels in VASP, 4 runs (96 to 103 atoms): 130 to 201 s each on 16 vCPUs (AMD EPYC, Intel Xeon).", "r²SCAN optical spectrum in VASP, 4 runs (96 to 103 atoms): 513 to 869 s each on 16 vCPUs (AMD EPYC)."]}